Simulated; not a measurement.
{"formula": "Na2CaGeCl6", "space_group": "R3", "property": "band gap", "method": {"name": "HSE06, without phonons or spin–orbit coupling, but for the values that name the coupling", "program": "dft"}, "notes": ["Coordinates of k are in the reciprocal axes of the conventional cell."], "values": {"band_gap_eV": 5.06, "gap_type": "direct", "valence_top_at": "zone-boundary point k = (0, 0, 1.5)", "conduction_bottom_at": "zone-boundary point k = (0, 0, 1.5)", "least_direct_gap_eV": 5.06, "band_gap_with_spin_orbit_eV": 4.98}, "structure": {"cell": {"a": 6.878, "c": 18.422}, "sites": [["Na", "3a", 0, 0, 0], ["Na", "3a", 0, 0, 0.4989], ["Ca", "3a", 0, 0, 0.1985], ["Ge", "3a", 0, 0, 0.6968], ["Cl", "9b", 0.0335, 0.3502, 0.7693], ["Cl", "9b", 0.0365, 0.6776, 0.2709]], "relaxed_in": "r²SCAN+rVV10", "starting_structure": "a calculated one from the Alexandria database"}, "ground_state": {"method": "r²SCAN+rVV10", "program": "dft", "energy_above_hull_meV_per_atom": 40, "band_gap_eV": 4.37, "magnetic_order": "none"}, "notes_on_the_results": {"notes": ["The gap with spin–orbit coupling is HSE06's, less the 0.08 eV that the coupling takes from the gap in r²SCAN on this structure."], "on_the_method": {"known_error": "In our tests on ten ionic halides to which it gave 4 to 6 eV, HSE06 was 1.1 to 2.6 eV narrower than the measured band gap."}}, "run_times": {"this_property": ["HSE06 single point with band energies (10 atoms, 25 k-points, bands at 4 k-points): 24 s on 16 vCPUs (Intel Xeon).", "r²SCAN single point, 2 runs (10 atoms): 7 s (50 k-points) and 29 s (196 k-points) on 4 vCPUs (Intel Xeon).", "r²SCAN single point with band energies, 3 runs (10 atoms, 50 k-points): from 10 s (bands at 12 k-points) to 23 s (bands at 41 k-points) on 4 vCPUs (Intel Xeon), summing to 53 s.", "r²SCAN+SOC single point with band energies (10 atoms, 50 k-points, with a search for the band edges over many further k-points): 55 s on 16 vCPUs (Intel Xeon).", "Together these used 27 vCPU-minutes.", "Of these, the runs added for a study of the band edges with spin–orbit coupling (methods run: r²SCAN, r²SCAN+SOC) used 21 vCPU-minutes.", "A calculation may also rest on runs that weren't added for it."]}}